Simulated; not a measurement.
{"formula": "ZrTiCN", "space_group": "R3m", "property": "Bader charges", "method": {"name": "r²SCAN, with Bader's analysis of the density", "program": "our DFT code", "known_error": "In our tests on over 100 crystals, our DFT code's and VASP's mean charges of an element differed by 0.01 e in the median, and by about 0.3 e at most, in perchlorates, where our DFT code's match a calculation with all the electrons."}, "notes": ["A Bader charge is not an oxidation state: in a salt it's usually smaller, and in an alloy it also counts how the atoms share the space.", "Our own script averages the atoms' charges, and gives any maximum of the density on a bond between two like atoms of a non-metal or metalloid to those atoms.", "Electrons between the atoms, as in an electride, count as an atom's unless the density has a maximum there."], "values": {"mean_charges_e": {"Zr": 2.01, "Ti": 1.84, "C": -2.02, "N": -1.83}, "mean_basin_volumes_Å3": {"Zr": 10.9, "Ti": 8.2, "C": 13.3, "N": 12.4}}, "structure": {"cell": {"a": 3.168, "c": 15.477}, "sites": [["Zr", "3a", 0, 0, 0], ["Ti", "3a", 0, 0, 0.4983], ["C", "3a", 0, 0, 0.7551], ["N", "3a", 0, 0, 0.2451]], "relaxed_in": "r²SCAN", "starting_structure": "a calculated one from the Materials Project"}, "ground_state": {"method": "r²SCAN", "program": "our DFT code", "energy_above_hull_meV_per_atom": 69, "magnetic_order": "none"}, "run_times": {"this_property": ["Our DFT code, r²SCAN single point with Bader charges (4 atoms, 5,324 k-points): 10 s on 4 vCPUs (AMD EPYC)."]}}